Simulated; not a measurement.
{"formula": "Cu7PSe6", "space_group": "Pna2_1", "property": "band gap", "method": {"name": "HSE06, without phonons or spin–orbit coupling, but for the values that name the coupling", "program": "dft", "known_error": "In our tests on 80 compounds of Cu or Ag, HSE06 missed the measured gap by 0.35 eV on average, and was usually too narrow."}, "notes": ["The change that spin–orbit coupling makes to the gap is from HSE06 made self-consistent with it."], "caution": "The crystal's structure or ground state is in some doubt; see the notes after the results.", "values": {"band_gap_eV": 0.75, "gap_type": "direct", "valence_top_at": "Γ", "conduction_bottom_at": "Γ", "least_direct_gap_eV": 0.75, "band_gap_with_spin_orbit_eV": 0.72, "least_direct_gap_with_spin_orbit_eV": 0.72}, "structure": {"cell": {"a": 14.366, "b": 7.136, "c": 10.059}, "sites": [["Cu", "4a", 0.0391, 0.073, 0], ["Cu", "4a", 0.0585, 0.4499, 0.3356], ["Cu", "4a", 0.1168, 0.7088, 0.1833], ["Cu", "4a", 0.152, 0.0264, 0.2825], ["Cu", "4a", 0.2138, 0.7242, 0.6672], ["Cu", "4a", 0.2317, 0.411, 0.9656], ["Cu", "4a", 0.2342, 0.5446, 0.4261], ["P", "4a", 0.1272, 0.2479, 0.6676], ["Se", "4a", 0.0076, 0.2489, 0.5274], ["Se", "4a", 0.1113, 0.7672, 0.4202], ["Se", "4a", 0.12, 0.506, 0.7912], ["Se", "4a", 0.1287, 0.9947, 0.7937], ["Se", "4a", 0.1217, 0.2815, 0.1459], ["Se", "4a", 0.2531, 0.2467, 0.5397]], "relaxed_in": "r²SCAN", "starting_structure": "a measured one from the Crystallography Open Database"}, "ground_state": {"method": "r²SCAN", "program": "dft", "energy_above_hull_meV_per_atom": 66, "band_gap_eV": 0.23, "magnetic_order": "none"}, "notes_on_the_results": {"notes": ["The remaining notes are on the crystal's structure and ground state.", "Learned potentials relaxed some other structures of this formula and put them higher, and DFT didn't calculate them, so one may still be lower."]}, "run_times": {"this_property": ["HSE06 single point, 2 runs (56 atoms, 4 k-points): 55 to 57 s each on 32 vCPUs (AMD EPYC).", "HSE06 single point with band energies (56 atoms, 4 k-points, bands at 4 k-points): 2.3 min on 32 vCPUs (AMD EPYC).", "r²SCAN+SOC single point with band energies (56 atoms, 12 k-points, with a search for the band edges over many further k-points): 4.2 min on 16 vCPUs (AMD EPYC).", "HSE06+SOC single point with band energies, 2 runs (56 atoms, 4 k-points): 11 min (bands at 1 k-point) and 30 min (bands at 4 k-points) on 32 vCPUs (AMD EPYC).", "Together these used 25 vCPU-hours."]}}